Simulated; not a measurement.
{"formula": "Cr2ZrO7", "space_group": "Pnnm", "property": "magnetic moments under pressure", "method": {"name": "r²SCAN+U (U = 1 eV on Cr), from cells of slightly less and more volume with the shape and atoms relaxed, at 0 K", "program": "dft", "known_error": "In our tests of r²SCAN on three strongly magnetic metals, the net moment's fall with pressure was within 12% of the measured one in two of them, but three times too small in YFe₂, and in 29 crystals whose d ln m/d ln V was 1 or more, another meta-GGA found no magnetic order in half, and typically differed by a factor of two in the rest."}, "notes": ["The remaining notes are on the crystal's structure and ground state.", "r²SCAN+U can choose the wrong magnetic order, or give one to a crystal that really has none."], "caution": "Some of these results are doubtful; see the notes after them.", "values": {"log_moment_slope_with_log_volume": 0.6, "hydrostatic_bulk_modulus_GPa": 116}, "structure": {"cell": {"a": 7.205, "b": 8.91, "c": 5.695}, "sites": [["Cr", "4g", 0.1949, 0.3885, 0], ["Zr", "2a", 0, 0, 0], ["O", "2c", 0, 0.5, 0], ["O", "4g", 0.1279, 0.209, 0], ["O", "8h", 0.1823, 0.9272, 0.2584]], "relaxed_in": "r²SCAN+U (U = 1 eV on Cr)", "starting_structure": "a calculated one from the Open Quantum Materials Database"}, "ground_state": {"method": "r²SCAN+U", "program": "dft", "energy_above_hull_meV_per_atom": 119, "magnetic_order": "ferromagnetic"}, "notes_on_the_results": {"notes": ["With 2% less and more volume (steps of 0.02 in ln V), and the shape and atoms relaxed, in the same magnetic order, the pressure changes by +2.40 and −2.24 GPa, which is a bulk modulus of 116 GPa. Each 1% of volume changes a by 0.39%, b by 0.28% and c by 0.33%.", "The integral of the spin density's size, which is 0.26 μB per atom, changes by −1.17% when squeezed and by +1.25% when stretched, so d ln m/d ln V is 0.60. The net moment doesn't change.", "Its elastic constants didn't settle whether the structure is mechanically stable, and these results are for it with its symmetry kept.", "The remaining notes are on the crystal's structure and ground state.", "The gap depends on the magnetic order: on the k-points of the final runs in r²SCAN+U, an order with opposed spins at +5.0 meV per Cr has a gap of about 0.4 eV, where the given order has none.", "The crystal comes out as a metal with its U, which suits insulators: a U favours moments, and an order of charges or orbitals that would open a gap can be missed."]}, "run_times": {"this_property": ["r²SCAN+U relaxation in a fixed cell, 6 runs (20 atoms, 240 k-points, spin-polarised): from 32 s (2 steps) to 71 s (5 steps) on 16 vCPUs (AMD EPYC), summing to 5.5 min."]}}